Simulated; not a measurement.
{"formula": "KZrVF7", "space_group": "Pnna", "property": "Bader charges", "method": {"name": "r²SCAN+U (U = 1 eV on V), with Bader's analysis of the density", "program": "our DFT code", "known_error": "In our tests on over 100 crystals, our DFT code's and VASP's mean charges of an element differed by 0.01 e in the median, and by about 0.3 e at most, in perchlorates, where our DFT code's match a calculation with all the electrons."}, "notes": ["A Bader charge is not an oxidation state: in a salt it's usually smaller, and in an alloy it also counts how the atoms share the space.", "Our own script averages the atoms' charges, and gives any maximum of the density on a bond between two like atoms of a non-metal or metalloid to those atoms.", "The remaining notes are on the crystal's structure and ground state.", "In our tests on five chlorides and bromides, the gap in r²SCAN with a U was up to 1.5 eV too narrow. We have tested no fluoride, whose gap may be several eV too narrow.", "r²SCAN+U can choose the wrong magnetic order, or give one to a crystal that really has none."], "caution": "The crystal's structure or ground state is in some doubt; see the notes after the results.", "structure": {"cell": {"a": 11.156, "b": 7.847, "c": 6.413}, "sites": [["K", "4c", 0.25, 0, 0.2291], ["Zr", "4d", 0.594, 0.25, 0.25], ["V", "4d", 0.9028, 0.25, 0.25], ["F", "4d", 0.4149, 0.25, 0.25], ["F", "8e", 0.0444, 0.1846, 0.446], ["F", "8e", 0.1042, 0.0035, 0.8478], ["F", "8e", 0.251, 0.2049, 0.5689]], "relaxed_in": "r²SCAN+U (U = 1 eV on V)", "starting_structure": "a measured one from the Crystallography Open Database"}, "values": {"mean_charges_e": {"K": 0.92, "Zr": 2.88, "V": 1.65, "F": -0.78}, "mean_basin_volumes_Å3": {"K": 19.7, "Zr": 9.5, "V": 10.6, "F": 14.4}}, "ground_state": {"method": "r²SCAN+U", "program": "our DFT code", "energy_above_hull_meV_per_atom": 7, "magnetic_order": "ferromagnetic", "kind_of_order_is_decided_in_this_method": false}, "notes_on_the_results": {"notes": ["The remaining notes are on the crystal's structure and ground state.", "The magnetic order is undecided, since the lowest states are too close to rank with confidence."]}, "run_times": {"this_property": ["Our DFT code, r²SCAN+U single point with Bader charges (40 atoms, 72 k-points, spin-polarised): 68 s on 16 vCPUs (AMD EPYC)."]}}